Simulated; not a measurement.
{"formula": "Ca2YPt7P3", "space_group": "I-4m2", "property": "relaxed structure and formation energy", "method": {"name": "r²SCAN", "program": "our DFT code", "known_error": "On compounds other than oxides and halides in our tests, it missed measured formation enthalpies by 0.06 eV per atom and volumes by 1.6% on average. Its competing phases and elements may have used any of our builds. Put on one zero, their energies agreed within 0.13 meV per atom in nine of ten, but about one magnetic run in fifty ended in another state."}, "notes": ["A learned potential took the relaxation's first steps, and DFT finished it. No distortion of lower symmetry was looked for, except any that an order of spins or orbitals brings, so the crystal may be unstable against one.", "The values with spin–orbit coupling rest on a further run, with no atom moved. All the others leave it out. In our tests on six compounds, our DFT code and VASP differed by 0.01 eV per atom on average in the coupling's effect on the formation energy.", "The hull is built from a list of measured and predicted phases of these elements, in the same method. Most of those were relaxed by a learned potential and then loosely by DFT, which in a few left the potential's cell as it was.", "In our tests the cohesive energies of 22 transition metals missed by 0.4 eV per atom on average, and a compound carries its elements' errors in proportion.", "The states at the Fermi level are averaged over about 0.1 eV.", "A label such as Pt1 counts that element's sites, in the structure's order.", "Our list of phases has no other structure of this formula, so none was compared."], "values": {"formation_energy_eV_per_atom": -1.138, "energy_above_hull_meV_per_atom": 0, "cohesive_energy_eV_per_atom": 5.62, "band_gap_eV": 0.0, "states_at_fermi_level_per_eV_per_atom": 0.31, "unenhanced_sommerfeld_coefficient_mJ_per_K2_per_mol_of_atoms": 0.73, "density_g_per_cm3": 11.86, "volume_Å3_per_atom": 17.54, "magnetic_order": "none", "formation_energy_with_spin_orbit_eV_per_atom": -1.103, "band_gap_with_spin_orbit_eV": 0.0, "states_at_fermi_level_with_spin_orbit_per_eV_per_atom": 0.32, "dimensions_of_bonding": 3, "is_polar": false, "nearest_neighbours_Å": {"Pt–P": 2.29, "Y–Pt": 2.89, "Ca–P": 3.02}, "neighbours": {"Ca": "6 P (2 at 3.02 and 4 at 3.13 Å) and 4 Pt at 3.09 Å [CaP₆ trigonal prism]", "Y": "12 Pt (4 at 2.89, 4 at 2.93 and 4 at 2.96 Å) [cuboctahedron]", "Pt1": "4 Y at 2.89 Å and 8 Pt (4 at 2.93 and 4 at 2.96 Å) [cuboctahedron]", "Pt2": "3 P (1 at 2.29 and 2 at 2.33 Å) [PtP₃ trigonal plane]", "Pt3 and Pt4": "2 P at 2.41 to 2.43 Å (114 to 116° apart), 6 Pt at 2.89 to 2.96 Å and 2 Y at 2.93 to 2.96 Å", "P1": "4 Pt at 2.33 Å and 4 Ca at 3.02 Å", "P2": "5 Pt (1 at 2.29, 2 at 2.41 and 2 at 2.43 Å) and 4 Ca at 3.13 Å"}, "lowest_mixture_of_other_formulas": [{"formula": "CaPt3P", "space_group": "P4/nmm", "share_of_atoms": 0.385, "formation_energy_eV_per_atom": -0.967, "structure_is_by_analogy": true}, {"formula": "YPt3P", "space_group": "P4mm", "share_of_atoms": 0.385, "formation_energy_eV_per_atom": -1.109, "structure_is_by_analogy": true}, {"formula": "CaPtP", "space_group": "Pmc2_1", "share_of_atoms": 0.231, "formation_energy_eV_per_atom": -1.29, "structure_is_from": "the Materials Project"}], "energy_above_that_mixture_meV_per_atom": -42}, "structure": {"cell": {"a": 4.085, "c": 27.319}, "sites": [["Ca", "4e", 0, 0, 0.1688], ["Y", "2a", 0, 0, 0], ["Pt", "2b", 0, 0, 0.5], ["Pt", "4e", 0, 0, 0.2914], ["Pt", "4f", 0, 0.5, 0.0769], ["Pt", "4f", 0, 0.5, 0.5782], ["P", "2c", 0, 0.5, 0.25], ["P", "4e", 0, 0, 0.375]], "relaxed_in": "r²SCAN", "before_relaxation": {"source": "a guess, made by putting other elements into another crystal's structure, and relaxing or resizing it with learned potentials", "space_group": "I-4m2", "cell": {"a": 4.14, "c": 26.967}, "sites": [["Ca", "4e", 0, 0, 0.1683], ["Y", "2a", 0, 0, 0], ["Pt", "2b", 0, 0, 0.5], ["Pt", "4e", 0, 0, 0.2905], ["Pt", "4f", 0, 0.5, 0.0786], ["Pt", "4f", 0, 0.5, 0.58], ["P", "2c", 0, 0.5, 0.25], ["P", "4e", 0, 0, 0.376]]}}, "notes_on_the_results": {"notes": ["Through its 6 P, Ca shares faces with 2 Ca, edges with 2 Ca and 9 Pt, and corners with 8 Ca (Ca–P–Ca 123 to 135°) and 10 Pt. Through its 3 P, Pt2 shares edges with 5 Ca, and corners with 2 Ca and 10 Pt (Pt–P–Pt 104 to 123°). Through their 2 P, Pt3 and Pt4 each share edges with 2 Ca, and corners with 4 Ca and 8 Pt (Pt–P–Pt 73 to 123°). That count leaves out Y.", "The formation energy is relative to fcc Ca, hcp Y (ferromagnetic in r²SCAN, unlike the real metal; the moments lower that metal by about 40 meV per Y atom), fcc Pt and black P (measured enthalpies usually start from red P or else from white P, which lies higher).", "The relaxed crystal is itself among the listed phases, one built by analogy with a form of Ca₂ScPt₇P₃.", "No lower state came from starting with parallel spins."]}, "run_times": {"relaxation_and_ground_state": ["The learned potential PET-MAD, first guess at the structure, which DFT may not use (13 atoms): 12 s on 4 vCPUs (Intel Xeon).", "Our DFT code, r²SCAN single point, 5 runs (13 atoms): from 14 s (144 k-points, light settings) to 27 s (400 k-points) on 4 vCPUs (AMD EPYC), summing to 1.7 min.", "Our DFT code, r²SCAN relaxation (13 atoms, 243 k-points, 5 steps): 14 s on 16 vCPUs (AMD EPYC).", "Our DFT code, r²SCAN single point with band energies (13 atoms, 200 k-points, bands at 106 k-points): 19 s on 16 vCPUs (AMD EPYC).", "Our DFT code, r²SCAN single point with density of states (13 atoms, 147 k-points, 1,176-point k-mesh for the density of states): 19 s on 16 vCPUs (AMD EPYC).", "Our DFT code, r²SCAN+SOC single point with density of states (13 atoms, 147 k-points, 1,176-point k-mesh for the density of states): 54 s on 16 vCPUs (AMD EPYC).", "Together these used 36 vCPU-minutes."]}}